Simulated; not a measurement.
{"formula": "In4Te3", "space_group": "Pnnm", "property": "large polarons", "method": {"name": "r²SCAN+rVV10, by Fröhlich's model and Feynman's solution of it, from the band masses, the Born charges and the vibrations at Γ, with the response to a field in r²SCAN", "program": "dft", "known_error": "In our tests on six simple semiconductors and halides, the electrons' coupling lay within 20% of the value that follows from measurements in five (listed by Devreese, arXiv:cond-mat/0004497) and was half of it in CuCl (whose measured phonon we took from memory), and holes, edges of d or f bands and compounds of Pb, Bi or Po weren't tested."}, "notes": ["Spin–orbit coupling is left out. Where an edge is made of the levels of In or Te, other than s levels, it can change that carrier's mass severalfold, and the other values change with the mass.", "Masses are in electron masses, at the polar phonons' energy from each band edge, and α is the Fröhlich coupling. The model leaves out short-range forces, which can trap a carrier whatever its α.", "Here k is in the reciprocal vectors of the cell that is given."], "caution": "Some of these results are doubtful; see the notes after them.", "structure": {"cell": {"a": 12.838, "b": 15.713, "c": 4.454}, "sites": [["In", "4g", 0.0257, 0.1852, 0], ["In", "4g", 0.1063, 0.4292, 0], ["In", "4g", 0.1456, 0.0375, 0], ["In", "4g", 0.1554, 0.7145, 0], ["Te", "4g", 0.3525, 0.4241, 0], ["Te", "4g", 0.3598, 0.0961, 0], ["Te", "4g", 0.3628, 0.7758, 0]], "relaxed_in": "r²SCAN+rVV10", "starting_structure": "a measured one from the Crystallography Open Database"}, "values": {"electron_frohlich_coupling": null, "electron_polaron_binding_meV": null, "electron_polaron_mass_m_e": null, "hole_frohlich_coupling": null, "hole_polaron_binding_meV": null, "hole_polaron_mass_m_e": null, "mean_longitudinal_polar_phonon_meV": null}, "ground_state": {"method": "r²SCAN+rVV10", "program": "dft", "energy_above_hull_meV_per_atom": 0, "magnetic_order": "none"}, "notes_on_the_results": {"notes": ["A polar vibration is so soft that the coupling depends on small errors in the forces. The lowest polar one lies at 30 cm⁻¹, and its kinetic energy is 74% In and 26% Te. Adding (2.5 meV)² to the square of each vibration's energy changes the coupling by more than our limit of 8%.", "ε∞ is 17.01 and ε₀ is 31.1, and 1/ε∞ − 1/ε₀, as a mean over directions, is 0.0267. The longitudinal polar modes that screen most lie between 5 and 19 meV. One mean stands for them only roughly. Of all this, only ε∞ counts as a value.", "Electrons, at Γ: the conductivity mass is 0.35, and α uses ⟨√m⟩² = 0.39. Summed over the polar modes, α is 0.55, and with a mean phonon of 13 meV the length √(ħ/2mω) is 27.6 Å. The polaron is bound by 7.1 meV, and its mass is 0.39. With the band's anisotropy, the coupling is taken to add to the polaron's mass as α = 0.61 would in a round band. Another valley at a point near k = (0, 0, 0.36), 0.13 eV further from the gap, is left out. None of these numbers for the electrons counts as a value, since they rest on that soft vibration.", "Holes, at Γ: the conductivity mass is 0.27, and α uses ⟨√m⟩² = 0.37. Summed over the polar modes, α is 0.54, and with a mean phonon of 13 meV the length √(ħ/2mω) is 27.7 Å. The polaron is bound by 7.3 meV, and its mass is 0.31. With the band's anisotropy, the coupling is taken to add to the polaron's mass as α = 0.75 would in a round band. By direction and band, the masses run from about 0.11 to 1.0 or more, so one mass stands for them only roughly. None of these numbers for the holes counts as a value, since they rest on that soft vibration.", "With so narrow a calculated gap, ε∞ and a light band's mass can be far off, and the polarons' values with them.", "The remaining notes are on the crystal's structure and ground state.", "The ground state's band edges weren't searched for again with spin–orbit coupling, so its gap with that may be too wide.", "In r²SCAN+rVV10, a gap as narrow as this crystal's is often half the real one, or less."]}, "run_times": {"this_property": ["r²SCAN+rVV10 finite-difference Γ-point phonons with their ground state (28 atoms, 60 k-points): 18 min on 16 vCPUs (Intel Xeon).", "r²SCAN DFPT permittivity and Born charges with their ground state (28 atoms, 60 k-points, further k-points of its own for the field's response): 7.4 min on 16 vCPUs (AMD EPYC).", "r²SCAN+rVV10 single point with band energies, 4 runs (28 atoms, 24 k-points): from 16 s (bands at 7 k-points) to 45 s (bands at 56 k-points) on 16 vCPUs (AMD EPYC), summing to 95 s.", "Together these used 7.2 vCPU-hours."]}}